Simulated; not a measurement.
{"formula": "KCaMoCl6", "space_group": "P-31c", "property": "orbital make-up of the electronic states", "method": {"name": "r²SCAN+U+rVV10 (U = 2.7 eV on Mo), with Löwdin's projections of the states", "program": "our DFT code", "known_error": "In our tests on eleven compounds of Cr to Ni, VASP's U, which acts on other orbitals than our DFT code's, gave the d states 1 to 9 points more of the valence edge, in one made the lowest empty state another band's, and moved the d states' centre up by up to 0.4 eV and the anion's p down by up to 0.6 in the five where those were compared, while another choice of orbitals often changes a share by 10 to 60% of itself."}, "notes": ["Our DFT code projects the states on free atoms' orbitals, made orthogonal by Löwdin's method, and our own script averages over energy, so counts and shares are approximate.", "A shell's centre is the mean energy of the middle 80% of its filled states, over all its element's atoms, and its marks are the means around their 10% and 90% points. Its count includes its share of the bonds, so a formally empty shell has one too.", "Energies are from the valence-band top, and states are counted down to −17 eV. A shell may have gaps between its marks, so its centre is a mean and needn't be a level. Weight in a distant band can pull a mark far out, and the centre too.", "The U lowers the filled states of the shell that it acts on and raises the empty ones, so these figures depend on its size.", "The shares of the highest filled and the lowest empty state are means over any states that are degenerate with them. Those within 0.3 eV can differ, since a flatter band nearby can outweigh that state.", "The rest of the states lies in shells that aren't named, such as most elements' outer s, or in no orbital, as between the atoms. Most metals' empty p shells aren't projected on, so their neighbours' counts and shares take in part of that weight.", "The empty d shell of Ca is projected on for the shares, and not for the counts.", "The d shell of Ca is wide enough to take in part of the neighbours' states, so its weight in the filled states can be too high.", "The remaining notes are on the crystal's structure and ground state.", "r²SCAN+U+rVV10 can choose the wrong magnetic order, or give one to a crystal that really has none."], "caution": "The crystal's structure or ground state is in some doubt; see the notes after the results.", "values": {"filled_shells": {"K 3p": {"electrons_per_atom": 6.0, "centre_eV": -11.74, "lower_mark_eV": -11.8, "upper_mark_eV": -11.7}, "Mo 4d": {"electrons_per_atom": 4.5, "centre_eV": -2.42, "lower_mark_eV": null, "upper_mark_eV": -0.1}, "Cl 3p": {"electrons_per_atom": 5.6, "centre_eV": -2.07, "lower_mark_eV": -3.4, "upper_mark_eV": -1.0}}, "shares_within_0.3_eV_of_the_valence_band_top_percent": {"Cl 3p": 50, "Mo 4d": 47, "Ca 3d": 1, "the rest": 2}, "shares_within_0.3_eV_of_the_conduction_band_bottom_percent": {"Mo 4d": 61, "Cl 3p": 28, "Ca 3d": 1, "the rest": 10}, "shares_of_the_highest_filled_state_percent": {"Cl 3p": 54, "Mo 4d": 44, "Ca 3d": 1, "the rest": 1}, "shares_of_the_lowest_empty_state_percent": {"Mo 4d": 61, "Cl 3p": 27, "Ca 3d": 2, "the rest": 10}, "other_spins_edge_below_the_valence_band_top_eV": 0.99, "other_spins_edge_above_the_conduction_band_bottom_eV": 0.39, "top_and_bottom_have_opposite_spins": false}, "structure": {"cell": {"a": 6.783, "c": 13.025}, "sites": [["K", "2b", 0, 0, 0], ["Ca", "2c", "1/3", "2/3", 0.25], ["Mo", "2d", "2/3", "1/3", 0.25], ["Cl", "12i", 0.0277, 0.3788, 0.639]], "relaxed_in": "r²SCAN+U+rVV10 (U = 2.7 eV on Mo)", "starting_structure": "a calculated one from the Alexandria database"}, "ground_state": {"method": "r²SCAN+U+rVV10", "program": "our DFT code", "energy_above_hull_meV_per_atom": 14, "magnetic_order": "ferromagnetic", "kind_of_order_is_decided_in_this_method": false}, "notes_on_the_results": {"notes": ["Part of Mo 4d lies far down, among the s bands, which pull its lower mark down to −5.8 eV, so that isn't given as a value.", "The highest energy at which K 3p holds most of the states is −11.71 eV, and the next band begins 7.70 eV above that.", "The remaining notes are on the crystal's structure and ground state.", "The magnetic order is undecided, since the lowest states are too close to rank with confidence.", "The gap depends on the order: in r²SCAN+U+rVV10 and on the same k-points, another state, with opposed spins and no net moment, has a gap that is 0.07 eV wider.", "The gap in r²SCAN+U+rVV10 may be too narrow, but a U on Mo or W can also open a gap in a crystal that is really a metal."]}, "run_times": {"this_property": ["Our DFT code, r²SCAN+U+rVV10 single point with density of states, 2 runs (18 atoms, 75 k-points, 500-point k-mesh for the density of states, spin-polarised): 54 to 72 s each on 16 vCPUs (Intel Xeon).", "Of these, the runs added for the analysis of the shells (methods run: r²SCAN+U+rVV10) used 19 vCPU-minutes.", "Of these, the runs added for the analysis of the band edges (methods run: r²SCAN+U+rVV10) used 14 vCPU-minutes.", "A calculation may also rest on runs that weren't added for it."]}}